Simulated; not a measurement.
{"formula": "C22H18N4O2S2", "space_group": "P-1", "property": "orbital make-up of the electronic states", "method": {"name": "r²SCAN+rVV10, with Löwdin's projections of the states", "program": "our DFT code", "known_error": "In our tests on 61 crystals, our DFT code and VASP agreed within 0.05 eV on a centre and 1 point on a share nine times in ten, but another choice of orbitals often changes a share by 10 to 60% of itself, and typically moves a centre by 0.1 eV, or by 0.3 for an early metal's d and 0.7 for a metal's p."}, "notes": ["Our DFT code projects the states on free atoms' orbitals, made orthogonal by Löwdin's method, and our own script averages over energy, so counts and shares are approximate.", "A shell's centre is the mean energy of the middle 80% of its filled states, over all its element's atoms, and its marks are the means around their 10% and 90% points. Its count includes its share of the bonds, so a formally empty shell has one too.", "Energies are from the valence-band top, and states are counted down to −12 eV. A shell may have gaps between its marks, so its centre is a mean and needn't be a level. Weight in a distant band can pull a mark far out, and the centre too.", "The shares of the highest filled and the lowest empty state are means over any states that are degenerate with them. Those within 0.3 eV can differ, since a flatter band nearby can outweigh that state.", "The rest of the states lies in shells that aren't named, such as most elements' outer s, or in no orbital, as between the atoms.", "The remaining notes are on the crystal's structure and ground state.", "In a crystal of molecules, the gap in r²SCAN+rVV10 was typically 35 to 45% narrower than by G₀W₀ in our tests."], "caution": "Some of these results are doubtful; see the notes after them.", "structure": {"cell": {"a": 5.467, "b": 7.943, "c": 11.272, "alpha": 77.95, "beta": 90, "gamma": 92.02}, "sites": [["C", "2i", 0.0069, 0.2978, 0.4075], ["C", "2i", 0.0118, 0.3302, 0.9861], ["C", "2i", 0.087, 0.1501, 0.6503], ["C", "2i", 0.1171, 0.7512, 0.383], ["C", "2i", 0.1574, 0.6771, 0.5045], ["C", "2i", 0.1666, 0.6257, 0.9398], ["C", "2i", 0.1808, 0.4554, 0.9263], ["C", "2i", 0.2125, 0.201, 0.4402], ["C", "2i", 0.251, 0.1273, 0.5615], ["C", "2i", 0.3746, 0.4178, 0.844], ["C", "2i", 0.3813, 0.8201, 0.1998], ["H", "2i", 0.0144, 0.1986, 0.9737], ["H", "2i", 0.0275, 0.6468, 0.6871], ["H", "2i", 0.1163, 0.0908, 0.7444], ["H", "2i", 0.297, 0.7226, 0.8924], ["H", "2i", 0.3168, 0.6006, 0.5298], ["H", "2i", 0.3399, 0.1831, 0.3708], ["H", "2i", 0.3481, 0.591, 0.3116], ["H", "2i", 0.41, 0.0508, 0.5881], ["H", "2i", 0.3959, 0.1686, 0.9452], ["O", "2i", 0.458, 0.5307, 0.7609], ["N", "2i", 0.2828, 0.7132, 0.2965], ["N", "2i", 0.4525, 0.2514, 0.8671], ["S", "2i", 0.3269, 0.0303, 0.1555]], "relaxed_in": "r²SCAN+rVV10", "starting_structure": "a measured one from the Crystallography Open Database"}, "values": {"filled_shells": {"C 2p": {"electrons_per_atom": 2.7, "centre_eV": -4.99, "lower_mark_eV": -9.7, "upper_mark_eV": -1.1}, "H 1s": {"electrons_per_atom": 0.7, "centre_eV": -6.22, "lower_mark_eV": -10.1, "upper_mark_eV": -3.2}, "O 2p": {"electrons_per_atom": 4.6, "centre_eV": -3.94, "lower_mark_eV": -7.4, "upper_mark_eV": -1.5}, "N 2p": {"electrons_per_atom": 3.6, "centre_eV": -6.41, "lower_mark_eV": -10.8, "upper_mark_eV": -1.5}, "S 3p": {"electrons_per_atom": 4.4, "centre_eV": -1.38, "lower_mark_eV": -4.9, "upper_mark_eV": -0.1}}, "shares_within_0.3_eV_of_the_valence_band_top_percent": {"S 3p": 55, "C 2p": 33, "N 2p": 9, "O 2p": 1, "the rest": 2}, "shares_within_0.3_eV_of_the_conduction_band_bottom_percent": {"C 2p": 68, "O 2p": 16, "N 2p": 7, "S 3p": 5, "the rest": 3}, "shares_of_the_highest_filled_state_percent": {"S 3p": 78, "C 2p": 15, "N 2p": 3, "O 2p": 1, "H 1s": 1, "the rest": 2}, "shares_of_the_lowest_empty_state_percent": {"C 2p": 69, "O 2p": 17, "N 2p": 6, "S 3p": 4, "the rest": 4}}, "ground_state": {"method": "r²SCAN+rVV10", "program": "our DFT code", "energy_above_hull_meV_per_atom": 194, "magnetic_order": "none"}, "notes_on_the_results": {"notes": ["What a shell has below the lowest energy that is counted, as in the 2s bands of N, O and F, is left out, so its count can be short. That limit may run through a band here, so the marks and centres of H 1s and N 2p may depend on it.", "The remaining notes are on the crystal's structure and ground state.", "Its volume ends 6% smaller than in the measured structure from which it began. The calculation leaves out thermal and zero-point expansion."]}, "run_times": {"this_property": ["Our DFT code, r²SCAN+rVV10 single point with density of states (48 atoms, 60 k-points, 350-point k-mesh for the density of states): 91 s on 16 vCPUs (AMD EPYC)."]}}